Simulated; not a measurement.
{"formula": "KLi2BO3", "space_group": "Pnma", "property": "electronic permittivity and Born charges", "method": {"name": "HSE06 perturbation theory, with the ions held, on the structure from r²SCAN", "program": "dft", "known_error": "In our tests of HSE06 on 19 crystals without moments, the electronic permittivity was typically 2% from the measured one, and at worst 35% too low."}, "notes": ["The indices and the reflectance, at normal incidence, hold well below the gap and above the vibrations, and the polarisability is by Clausius and Mossotti's relation. A single permittivity is a mean over directions, and the single index and the reflectance follow from the mean electronic permittivity. The principal indices are listed lowest first, and the birefringence is their spread.", "Tensors have x along a and y in the plane of a and b, and a Born tensor is that of the atom at its site's listed position, with a row for each direction of the field. An element's sites are numbered in the structure's order.", "The structure's stability wasn't tested in HSE06.", "The remaining notes are on the crystal's structure and ground state.", "The gap in r²SCAN is typically 20 to 30% too narrow, by our tests."], "values": {"electronic_permittivity": 2.36, "refractive_index": 1.54, "principal_refractive_indices": [1.518, 1.529, 1.562], "birefringence": 0.043, "reflectance_below_the_gap": 0.045, "electronic_polarisability_Å3_per_formula_unit": 6.06, "electronic_permittivity_tensor": [[2.31, 0, 0], [0, 2.44, 0], [0, 0, 2.34]], "born_charges_e": [{"site": "K", "mean": 1.21, "tensor": [[1.17, 0, -0.03], [0, 1.15, 0], [0.05, 0, 1.3]]}, {"site": "Li", "mean": 0.95, "tensor": [[0.93, -0.06, 0.08], [0, 0.99, 0.18], [0.06, 0.17, 0.93]]}, {"site": "B", "mean": 1.76, "tensor": [[1.28, 0, 1.02], [0, 2.54, 0], [1.0, 0, 1.45]]}, {"site": "O1", "mean": -1.62, "tensor": [[-1.62, 0, -0.57], [0, -1.5, 0], [-0.54, 0, -1.73]]}, {"site": "O2", "mean": -1.62, "tensor": [[-1.35, 0.23, 0.26], [0.27, -2.08, -0.29], [0.26, -0.28, -1.44]]}]}, "structure": {"cell": {"a": 7.924, "b": 6.382, "c": 6.433}, "sites": [["K", "4c", 0.0061, 0.25, 0.1042], ["Li", "8d", 0.1402, 0.0398, 0.5344], ["B", "4c", 0.3454, 0.25, 0.8292], ["O", "4c", 0.4621, 0.25, 0.9924], ["O", "8d", 0.2111, 0.5597, 0.2571]], "relaxed_in": "r²SCAN", "starting_structure": "a measured one from the Crystallography Open Database"}, "ground_state": {"method": "r²SCAN", "program": "dft", "energy_above_hull_meV_per_atom": 0, "magnetic_order": "none"}, "run_times": {"this_property": ["HSE06 single point (28 atoms, 8 k-points): 13 s on 16 vCPUs (AMD EPYC).", "HSE06 DFPT permittivity and Born charges with their ground state (28 atoms, 8 k-points, further k-points of its own for the field's response): 52 s on 16 vCPUs (AMD EPYC).", "Together these used 17 vCPU-minutes."]}}